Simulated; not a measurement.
{"formula": "GaSn5Te6", "space_group": "C2/m", "property": "Bader charges", "method": {"name": "r²SCAN+rVV10, with Bader's analysis of the density", "program": "our DFT code", "known_error": "In our tests on over 100 crystals, our DFT code's and VASP's mean charges of an element differed by 0.01 e in the median, and by about 0.3 e at most, in perchlorates, where our DFT code's match a calculation with all the electrons."}, "notes": ["A Bader charge is not an oxidation state: in a salt it's usually smaller, and in an alloy it also counts how the atoms share the space.", "Our own script averages the atoms' charges, and gives any maximum of the density on a bond between two like atoms of a non-metal or metalloid to those atoms.", "Electrons between the atoms, as in an electride, count as an atom's unless the density has a maximum there.", "The values leave out spin–orbit coupling."], "values": {"mean_charges_e": {"Ga": 0.46, "Sn": 0.68, "Te": -0.65}, "mean_basin_volumes_Å3": {"Ga": 20.6, "Sn": 25.2, "Te": 36.6}}, "structure": {"cell": {"a": 7.65, "b": 13.246, "c": 7.657, "beta": 109.41}, "sites": [["Ga", "2a", 0, 0, 0], ["Sn", "2d", 0, 0.5, 0.5], ["Sn", "4g", 0, 0.3353, 0], ["Sn", "4h", 0, 0.1708, 0.5], ["Te", "4i", 0.2452, 0, 0.7521], ["Te", "8j", 0.2458, 0.164, 0.2461]], "relaxed_in": "r²SCAN+rVV10", "starting_structure": "a calculated one from the Alexandria database"}, "ground_state": {"method": "r²SCAN+rVV10", "program": "our DFT code", "energy_above_hull_meV_per_atom": 44, "magnetic_order": "none"}, "run_times": {"this_property": ["Our DFT code, r²SCAN+rVV10 single point with Bader charges (12 atoms, 256 k-points): 23 s on 16 vCPUs (AMD EPYC)."]}}